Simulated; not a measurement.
{"formula": "BaCu(PO4)Cl", "space_group": "P2_12_12_1", "property": "band gap and magnetic moments under pressure", "method": {"name": "r²SCAN, from cells of slightly less and more volume with the shape and atoms relaxed, at 0 K", "program": "dft", "known_error": "In our tests of r²SCAN on nine mostly stiff crystals without moments, the gap's dE/d ln V was on average 1.0 eV from the measured one and its dE/dP 7 meV per GPa, though a soft crystal's error per GPa can be many times that, and those tests say nothing of a magnet's slopes."}, "notes": ["The remaining notes are on the crystal's structure and ground state.", "r²SCAN can choose the wrong magnetic order, or give one to a crystal that really has none."], "caution": "The crystal's structure or ground state is in some doubt; see the notes after the results.", "values": {"gap_slope_with_pressure_meV_per_GPa": null, "gap_slope_with_log_volume_eV": null, "least_direct_gap_slope_with_log_volume_eV": null, "log_moment_slope_with_log_volume": null, "hydrostatic_bulk_modulus_GPa": null}, "structure": {"cell": {"a": 7.291, "b": 7.9, "c": 8.693}, "sites": [["Ba", "4a", 0.1265, 0.0169, 0.2039], ["Cu", "4a", 0.1354, 0.484, 0.6833], ["P", "4a", 0.1267, 0.6843, 0.9191], ["O", "4a", 0.0255, 0.0774, 0.6555], ["O", "4a", 0.0777, 0.8749, 0.914], ["O", "4a", 0.1632, 0.6399, 0.0884], ["O", "4a", 0.2062, 0.3509, 0.3131], ["Cl", "4a", 0.1723, 0.7358, 0.46]], "relaxed_in": "r²SCAN", "starting_structure": "a calculated one from the Materials Project"}, "ground_state": {"method": "r²SCAN", "program": "dft", "energy_above_hull_meV_per_atom": 0, "band_gap_eV": 1.5, "magnetic_order": "antiferromagnetic"}, "notes_on_the_results": {"notes": ["Under pressure the structure rearranges, with atoms moving by up to 0.16 Å, so the numbers that follow may be far off, and don't count as results. With 2% less and more volume (steps of 0.02 in ln V), and the shape and atoms relaxed, in the same magnetic order, the pressure changes by +1.35 and −0.96 GPa, which is a bulk modulus of 57.6 GPa. Each 1% of volume changes a by 0.24%, b by 0.43% and c by 0.33%. The r²SCAN gap changes by −21 meV when squeezed and by +69 meV when stretched. Those make no single slope. The squeezed side alone gives a dE/d ln V of 1.06 eV and the stretched side 3.46, and neither counts as a result. The least direct gap changes by −20 meV when squeezed and by +71 meV when stretched. Those make no single slope. The squeezed side alone gives a dE/d ln V of 1.02 eV and the stretched side 3.56, and neither counts as a result. The integral of the spin density's size, which is 0.13 μB per atom, changes by −0.05% when squeezed and by −0.01% when stretched, so d ln m/d ln V is 0.01.", "The remaining notes are on the crystal's structure and ground state.", "Without a U, the gap in r²SCAN of a compound with moments on an open d shell can be several times too narrow."]}, "run_times": {"this_property": ["r²SCAN relaxation in a fixed cell, 8 runs (32 atoms, 96 k-points, spin-polarised): from 2.5 min (4 steps) to 4.3 min (7 steps) on 16 vCPUs (AMD EPYC), summing to 26 min.", "r²SCAN single point with band energies, 3 runs (32 atoms, 96 k-points, spin-polarised): from 83 s (bands at 37 k-points) to 99 s (bands at 59 k-points) on 16 vCPUs (AMD EPYC), summing to 4.6 min.", "Together these used 8.2 vCPU-hours."]}}